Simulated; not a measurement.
{"material": "amorphous Si₆₉B₃₁ oxynitride with 34% N", "family": "silicate glasses and oxynitrides", "design": {"base": "Si", "second": "B", "second_percent": 31, "third": null, "third_percent": 0, "fourth": null, "fourth_percent": 0, "nitrogen": 34}, "nominal_atomic_percent": {"B": 12.03, "N": 20.81, "O": 40.39, "Si": 26.78}, "method": "One cell of this glass, which learned potentials quenched from the melt and DFT then relaxed. One cell's values scatter about the glass's. Springs kept the hot anions from pairing. So fast a quench leaves more disorder than a real glass has, and the composition may really crystallise or unmix. VASP then calculated the cells in r²SCAN+rVV10 at one k-point, without spin. A cell counts as relaxed if no force is over 0.15 eV/Å. A learned potential proposes how the ions follow a strain or a field, and directions in which it slides are pinned. That can leave one cell's modulus a fifth too high. The moduli are Voigt's averages, an upper bound. Neighbours are counted within 1.32 times the cation's usual distance to its three nearest anions, and their means are over the cations. The mean bond length averages each kind of bond's median. The formation energy is from the elements' crystals and molecules, whose runs had their own cutoff and k-meshes, with no correction. The electrons' responses are plain r²SCAN's. The spectrum is of independent electrons on a finer mesh, with the empty bands raised by HSE06's shift. Tauc's line is fitted where α is 30,000 to 200,000 per cm, and no gap is given where it ends well below the cells' lowest transitions. The index is at 633 nm, from ε∞ in a finite field, with that spectrum's dispersion.", "check_against_measurements": {"summary": "Against measurements on dense films and bulk glasses of oxides and oxynitrides, this method's mean error, and its root-mean-square error in a change, were: density 1% low and 5% (45 cases); Young's modulus 18% low and 21% (29 cases); index 1% high and 3% (34 cases); dielectric constant κ 3% low and 37% (76 cases); Tauc gap 13% low and 23% (31 cases, and 1 with no value). Over amorphous materials of all sorts, they were 1% high and 2% for 50 bond lengths, and 1% high and 13% for 53 coordination numbers. No formation energy or thermal conductivity was compared.", "properties": {"density": {"bar": "met", "least_change_taken_as_resolved": "12%"}, "Young's modulus": {"bar": "missed, with an error in a change of 21% (23% among films), against a bar of 11% and 64% for predicting no change", "least_change_taken_as_resolved": "26%"}, "refractive index": {"bar": "missed, with an error in a change of 4.1% among films, against a bar of 3.5% and 19% for predicting no change", "least_change_taken_as_resolved": "7%"}, "dielectric constant κ": {"bar": "missed, with an error in a change of 37% (45% among films), against a bar of 15% and 90% for predicting no change", "least_change_taken_as_resolved": "57%"}, "Tauc gap": {"bar": "missed, with an error in a change of 23%, against a bar of 9% and 39% for predicting no change", "least_change_taken_as_resolved": "26%"}, "mean bond length": {"bar": "missed, with an error in a change of 2.7% among films, against a bar of 2% and 22% for predicting no change", "least_change_taken_as_resolved": "4%"}, "mean coordination number": {"bar": "missed, with an error in a change of 13% (15% among films), against a bar of 10% and 69% for predicting no change", "least_change_taken_as_resolved": "17%"}}}, "caution": "Some of these results are doubtful; see the notes after them.", "atoms_in_the_cell": {"B": 12, "N": 20, "O": 40, "Si": 26}, "density_g_per_cm3": 2.377, "youngs_modulus_gpa": 103.936, "mean_coordination": 3.684, "mean_bond_length_angstrom": 1.606, "formation_energy_ev_per_atom": -2.137, "static_dielectric_constant": 5.089, "refractive_index": 1.632, "tauc_gap_ev": 5.8, "bulk_modulus_gpa": 74.384, "shear_modulus_gpa": 41.012, "electronic_dielectric_constant": 2.618, "hse06_gap_between_levels_at_gamma_ev": 5.056, "failures": [], "structure_from_the_learned_potential": {"cubic_cell_side_angstrom": 10.77, "positions_angstrom": {"B": [[7.142, 6.06, 1.381], [9.816, 5.476, 4.146], [8.567, 1.522, 10.334], [4.812, 1.966, 2.2], [3.358, 2.87, 4.196], [0.881, 2.876, 1.604], [4.034, 0.528, 6.499], [0.223, 8.089, 0.762], [2.746, 9.968, 10.018], [1.093, 8.641, 8.446], [1.303, 4.838, 8.688], [3.335, 0.408, 3.47]], "N": [[1.145, 4.322, 1.568], [6.826, 5.673, 2.766], [2.643, 0.276, 6.858], [10.404, 9.152, 0.386], [4.407, 1.166, 0.982], [3.782, 1.803, 3.299], [5.349, 3.352, 1.796], [3.655, 3.276, 10.238], [7.437, 4.731, 0.687], [6.903, 7.036, 0.336], [7.236, 10.423, 4.808], [2.709, 0.602, 9.668], [0.159, 4.296, 8.711], [10.504, 9.191, 8.374], [4.939, 4.088, 7.485], [4.325, 7.015, 7.247], [2.583, 5.336, 8.571], [2.675, 4.049, 3.8], [6.239, 9.824, 1.08], [9.138, 2.779, 9.917]], "O": [[8.636, 5.598, 4.806], [9.19, 1.918, 4.566], [0.617, 1.494, 5.705], [0.164, 5.045, 4.815], [9.297, 0.263, 6.741], [0.779, 6.984, 1.138], [8.054, 9.003, 9.781], [10.529, 2.382, 2.24], [6.154, 5.529, 5.569], [5.529, 8.626, 9.435], [8.61, 0.525, 2.361], [6.094, 1.124, 2.837], [1.751, 2.012, 1.017], [2.388, 5.836, 5.954], [6.404, 6.487, 8.227], [4.806, 1.351, 7.333], [8.035, 3.098, 2.722], [2.063, 9.013, 9.324], [0.508, 9.629, 5.795], [3.688, 5.354, 1.356], [2.179, 0.079, 4.132], [3.957, 10.125, 2.801], [1.971, 6.261, 3.279], [6.316, 8.846, 6.873], [4.612, 0.156, 5.303], [9.849, 5.784, 2.801], [2.65, 2.753, 7.952], [5.27, 5.128, 10.087], [3.629, 2.82, 5.538], [0.505, 1.53, 8.47], [3.513, 9.484, 0.284], [1.483, 7.637, 7.579], [8.044, 5.12, 9.123], [7.432, 1.443, 0.361], [6.157, 2.291, 5.31], [7.023, 7.745, 4.539], [9.883, 5.331, 0.205], [9.445, 2.768, 7.097], [8.82, 8.571, 6.193], [9.232, 0.439, 9.871]], "Si": [[9.575, 9.63, 9.798], [6.744, 5.791, 9.847], [2.685, 6.579, 7.352], [6.705, 8.689, 10.621], [4.561, 4.252, 0.526], [3.584, 3.882, 8.629], [2.091, 1.256, 8.205], [2.51, 4.98, 2.375], [7.144, 0.447, 1.647], [8.755, 4.37, 10.371], [10.228, 2.799, 8.532], [4.997, 2.697, 6.402], [0.007, 5.561, 1.494], [4.518, 10.275, 1.285], [5.436, 5.653, 7.01], [7.157, 6.165, 4.396], [9.155, 1.944, 2.974], [5.569, 7.979, 7.964], [6.076, 0.743, 4.649], [3.109, 1.767, 0.092], [7.347, 8.99, 5.559], [6.87, 4.016, 2.147], [9.957, 9.555, 6.76], [1.498, 0.133, 5.571], [9.792, 1.621, 6.017], [1.761, 5.295, 4.606]]}}, "structure_relaxed_by_dft": {"cubic_cell_side_angstrom": 10.754, "positions_angstrom": {"B": [[7.127, 6.049, 1.379], [9.799, 5.477, 4.15], [8.545, 1.52, 10.315], [4.795, 1.958, 2.194], [3.354, 2.86, 4.176], [0.879, 2.891, 1.596], [4.032, 0.509, 6.501], [0.24, 8.123, 0.773], [2.739, 9.935, 10.009], [1.086, 8.619, 8.435], [1.291, 4.844, 8.681], [3.346, 0.395, 3.484]], "N": [[1.138, 4.337, 1.549], [6.812, 5.657, 2.763], [2.644, 0.249, 6.86], [10.423, 9.207, 0.409], [4.405, 1.149, 0.981], [3.777, 1.787, 3.297], [5.334, 3.342, 1.79], [3.648, 3.26, 10.223], [7.425, 4.719, 0.683], [6.879, 7.022, 0.334], [7.244, 10.423, 4.785], [2.699, 0.585, 9.656], [0.142, 4.305, 8.709], [10.487, 9.169, 8.365], [4.928, 4.083, 7.475], [4.315, 7.008, 7.241], [2.577, 5.33, 8.565], [2.684, 4.048, 3.776], [6.237, 9.803, 1.084], [9.126, 2.775, 9.911]], "O": [[8.616, 5.6, 4.809], [9.196, 1.92, 4.56], [0.624, 1.477, 5.714], [0.169, 5.04, 4.811], [9.281, 0.252, 6.736], [0.779, 7.001, 1.128], [8.068, 8.963, 9.784], [10.507, 2.402, 2.232], [6.131, 5.52, 5.55], [5.533, 8.629, 9.413], [8.609, 0.515, 2.358], [6.088, 1.119, 2.84], [1.76, 2.02, 1.03], [2.408, 5.808, 5.942], [6.396, 6.484, 8.203], [4.797, 1.348, 7.327], [8.014, 3.081, 2.727], [2.062, 8.973, 9.318], [0.498, 9.595, 5.781], [3.687, 5.36, 1.336], [2.186, 0.06, 4.14], [3.967, 10.094, 2.81], [1.971, 6.265, 3.275], [6.304, 8.839, 6.851], [4.611, 0.154, 5.296], [9.834, 5.795, 2.803], [2.639, 2.745, 7.941], [5.27, 5.104, 10.052], [3.611, 2.812, 5.524], [0.499, 1.53, 8.462], [3.508, 9.455, 0.295], [1.477, 7.621, 7.555], [8.034, 5.115, 9.091], [7.416, 1.441, 0.369], [6.142, 2.299, 5.301], [7.0, 7.744, 4.511], [9.847, 5.363, 0.209], [9.423, 2.766, 7.087], [8.794, 8.544, 6.175], [9.189, 0.439, 9.824]], "Si": [[9.574, 9.624, 9.794], [6.737, 5.787, 9.825], [2.678, 6.565, 7.339], [6.704, 8.673, 10.608], [4.555, 4.24, 0.517], [3.572, 3.873, 8.621], [2.083, 1.244, 8.196], [2.508, 4.991, 2.356], [7.136, 0.442, 1.655], [8.748, 4.372, 10.347], [10.211, 2.804, 8.521], [4.976, 2.696, 6.394], [0.002, 5.581, 1.491], [4.517, 10.243, 1.292], [5.423, 5.645, 6.992], [7.137, 6.161, 4.382], [9.147, 1.938, 2.97], [5.56, 7.976, 7.946], [6.072, 0.75, 4.637], [3.101, 1.748, 0.098], [7.33, 8.986, 5.533], [6.856, 4.0, 2.141], [9.933, 9.52, 6.753], [1.499, 0.109, 5.573], [9.779, 1.61, 6.016], [1.769, 5.28, 4.595]]}}, "notes_on_the_results": {"known_limit": "Over the 6 cells of amorphous Si₆₉B₃₁ oxynitride with 34% N, 13 of the 72 B atoms have only two neighbours. The learned potential's fast quench often leaves such atoms, so boron's coordination here, and the properties that depend on it, needn't be a real glass's."}, "run_times": ["melt and quench on the learned potential PET-MAD-S 1.6 (with VASP's single points, to correct its pressure), 6 runs (98 to 103 atoms): 4,630 to 6,402 s each on 4 vCPUs (AMD EPYC).", "r²SCAN+rVV10 relaxation in VASP, 6 runs (98 to 103 atoms): 289 to 630 s each on 16 vCPUs (AMD EPYC, Intel Xeon).", "r²SCAN response to a field in VASP, 4 runs (98 to 103 atoms): 534 to 1,646 s each on 16 vCPUs (AMD EPYC, Intel Xeon).", "r²SCAN+rVV10 force constants in VASP, 4 runs (98 to 103 atoms): 433 to 680 s each on 16 vCPUs (AMD EPYC, Intel Xeon).", "r²SCAN+rVV10 elastic constants in VASP, 6 runs (98 to 103 atoms): 564 to 1,562 s each on 16 vCPUs (AMD EPYC).", "HSE06 levels in VASP, 4 runs (98 to 103 atoms): 102 to 145 s each on 16 vCPUs (AMD EPYC, Intel Xeon).", "r²SCAN optical spectrum in VASP, 4 runs (98 to 103 atoms): 369 to 843 s each on 16 vCPUs (AMD EPYC, Intel Xeon).", "r²SCAN response to a field in VASP (again, by damped steps, as the Born charges had missed their sum rule), 2 runs (98 to 103 atoms): 918 to 2,119 s each on 16 vCPUs (AMD EPYC, Intel Xeon)."]}